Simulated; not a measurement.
{"formula": "C13H10ClNO", "space_group": "P-1", "property": "relaxed structure and formation energy", "method": {"name": "r²SCAN+rVV10", "program": "dft", "known_error": "On molecular and organic crystals with hydrogen in our tests, none with a Hubbard U, it put 14 formation energies 0.1 eV per atom below their measured enthalpies, and made volumes 5% too small, on average. Its competing phases and elements may have used any of our builds. Put on one zero, their energies agreed within 0.13 meV per atom in nine of ten, but about one magnetic run in fifty ended in another state."}, "notes": ["The hull is built from a list of measured and predicted phases of these elements, in the same method. Most of those were relaxed by a learned potential and then loosely by DFT, which in a few left the potential's cell as it was.", "The formation energy leaves out zero-point energy, which matters with so much hydrogen, and in our tests those of compounds rich in N–H bonds lay 0.06 to 0.19 eV per atom below their measured enthalpies.", "The cohesive energy is relative to free atoms, and not to free molecules.", "An organic compound can lie far above the hull and still keep, since its bonds change only over high barriers.", "The groups are judged by their atoms' distances, and leave out bonds to metals.", "A label such as C1 counts that element's sites, in the structure's order.", "The formation energy is relative to graphite, H₂ molecules, O₂ molecules, N₂ molecules and Cl₂ molecules.", "Our list of phases has no other structure of this formula, so none was compared.", "In a crystal of molecules, the gap in r²SCAN+rVV10 was typically 35 to 45% narrower than by G₀W₀ in our tests."], "values": {"formation_energy_eV_per_atom": -0.11, "energy_above_hull_meV_per_atom": 225, "cohesive_energy_eV_per_atom": 5.21, "band_gap_eV": 3.26, "gap_is_direct": false, "least_direct_gap_eV": 3.29, "density_g_per_cm3": 1.51, "volume_Å3_per_atom": 9.77, "magnetic_order": "none", "covalent_groups_of_non_metals_per_formula_unit": {"C13H10ClNO": 1}, "dimensions_of_bonding": 0, "is_polar": false, "nearest_neighbours_Å": {"H–N": 1.02, "C–H": 1.08, "C–O": 1.23, "C–C": 1.38, "C–Cl": 1.74}, "neighbours": {"C1": "2 C at 1.39 Å (121° apart) and 1 Cl at 1.74 Å", "C2, C3, C5, C6, C7, C8, C9, C10 and C12": "1 H at 1.08 to 1.09 Å and 2 C at 1.38 to 1.40 Å (C–C–C 119 to 121°)", "C4": "2 C at 1.40 Å and 1 N at 1.40 Å", "C11": "3 C (2 at 1.40 and 1 at 1.49 Å)", "C13": "1 O at 1.23 Å, 1 N at 1.37 Å and 1 C at 1.49 Å", "H1": "1 N at 1.02 Å, facing 1 O at 2.23 Å (N–H···O 151°)", "H2, H3, H4, H5, H6, H7, H8, H9 and H10": "1 C at 1.08 to 1.09 Å", "O": "1 C at 1.23 Å", "N": "1 H at 1.02 Å and 2 C at 1.37 and 1.40 Å (C–N–C 127°)", "Cl": "1 C at 1.74 Å"}, "lowest_mixture_of_other_formulas": [{"formula": "C", "share_of_atoms": 0.462}, {"formula": "NH4Cl", "space_group": "P-43m", "share_of_atoms": 0.231, "formation_energy_eV_per_atom": -0.706, "structure_is_from": "the Materials Project"}, {"formula": "CH4", "space_group": "I-43m", "share_of_atoms": 0.192, "formation_energy_eV_per_atom": -0.258, "structure_is_from": "the Materials Project"}, {"formula": "H2O", "space_group": "R-3", "share_of_atoms": 0.115, "formation_energy_eV_per_atom": -1.067, "structure_is_from": "the Materials Project"}], "energy_above_that_mixture_meV_per_atom": 225}, "structure": {"cell": {"a": 5.39, "b": 7.402, "c": 13.276, "alpha": 104.2, "beta": 97.86, "gamma": 90.79}, "sites": [["C", "2i", 0.0357, 0.4154, 0.1584], ["C", "2i", 0.0708, 0.4897, 0.668], ["C", "2i", 0.1289, 0.593, 0.771], ["C", "2i", 0.1512, 0.6214, 0.3649], ["C", "2i", 0.2019, 0.9946, 0.6708], ["C", "2i", 0.2052, 0.0898, 0.7752], ["C", "2i", 0.2568, 0.5251, 0.1895], ["C", "2i", 0.3153, 0.6284, 0.293], ["C", "2i", 0.3907, 0.0271, 0.1799], ["C", "2i", 0.3912, 0.1195, 0.2844], ["C", "2i", 0.4047, 0.8896, 0.6405], ["C", "2i", 0.4077, 0.0782, 0.8501], ["C", "2i", 0.4181, 0.7863, 0.5301], ["H", "2i", 0.0364, 0.7442, 0.5055], ["H", "2i", 0.0431, 0.0061, 0.6133], ["H", "2i", 0.0495, 0.174, 0.7978], ["H", "2i", 0.2011, 0.4911, 0.6129], ["H", "2i", 0.2333, 0.038, 0.1219], ["H", "2i", 0.3, 0.6799, 0.7959], ["H", "2i", 0.2355, 0.2019, 0.3087], ["H", "2i", 0.3824, 0.5322, 0.1333], ["H", "2i", 0.4085, 0.1513, 0.9316], ["H", "2i", 0.4859, 0.7154, 0.3169], ["O", "2i", 0.3793, 0.2461, 0.5021], ["N", "2i", 0.1922, 0.7276, 0.4696], ["Cl", "2i", 0.0396, 0.7157, 0.9707]], "relaxed_in": "r²SCAN+rVV10", "before_relaxation": {"source": "a measured one from the Crystallography Open Database", "space_group": "P-1", "cell": {"a": 5.379, "b": 7.85, "c": 13.632, "alpha": 106.51, "beta": 98.38, "gamma": 90.63}, "sites": [["C", "2i", 0.0383, 0.4208, 0.1616], ["C", "2i", 0.0668, 0.4904, 0.6685], ["C", "2i", 0.1211, 0.592, 0.7705], ["C", "2i", 0.1469, 0.6235, 0.3656], ["C", "2i", 0.207, 0.9941, 0.6703], ["C", "2i", 0.2133, 0.0883, 0.7728], ["C", "2i", 0.251, 0.5335, 0.1938], ["C", "2i", 0.3057, 0.6352, 0.296], ["C", "2i", 0.3955, 0.0314, 0.1825], ["C", "2i", 0.3982, 0.1239, 0.285], ["C", "2i", 0.4024, 0.8869, 0.6403], ["C", "2i", 0.4107, 0.0751, 0.8466], ["C", "2i", 0.413, 0.7845, 0.5308], ["H", "2i", 0.057, 0.743, 0.499], ["H", "2i", 0.0719, 0.0023, 0.6211], ["H", "2i", 0.0833, 0.1613, 0.7924], ["H", "2i", 0.1744, 0.4983, 0.6222], ["H", "2i", 0.2624, 0.0409, 0.1329], ["H", "2i", 0.2643, 0.6685, 0.793], ["H", "2i", 0.2654, 0.1941, 0.3044], ["H", "2i", 0.3574, 0.5412, 0.147], ["H", "2i", 0.4129, 0.1379, 0.9158], ["H", "2i", 0.4491, 0.7116, 0.3182], ["O", "2i", 0.3865, 0.2481, 0.5004], ["N", "2i", 0.1874, 0.7282, 0.4702], ["Cl", "2i", 0.0301, 0.7088, 0.9669]]}}, "measured": ["Measured at 295 K: a = 5.379 Å, b = 7.850 Å, c = 13.632 Å, α = 106.51°, β = 98.38° and γ = 90.63° (Gowda et al., Acta Crystallographica E, 2008; COD 2217903). The relaxed volume is 6.8% smaller. In the measured cell, the relaxed fractional coordinates put every atom but H within 0.09 Å of its measured place, and every H within 0.25 Å. A measured place of H is often rough, above all where it was found with X-rays, which hardly see H and put it too near the atom that it is bonded to."], "notes_on_the_results": {"notes": ["DFT reaches this structure both by itself and after a learned potential has taken the relaxation's first steps. No distortion of lower symmetry was looked for, except any that an order of spins or orbitals brings, so the crystal may be unstable against one.", "Its volume ends 7% smaller than in the measured structure from which it began. The calculation leaves out thermal and zero-point expansion.", "The strongest bonds, judged by their lengths, form separate C₁₃H₁₀ONCl groups, and the shortest contact between those is H–O at 2.23 Å. Between atoms other than H it is O–N at 3.16 Å.", "No moments survive from a start with parallel spins.", "The band gap is indirect, from a point near k = (0.13, 0.43, −0.72) to the zone-boundary point k = (0.5, −0.5, 0). The least direct gap lies at the zone-boundary point k = (0.5, −0.5, 0). Here k is in the reciprocal axes of the conventional cell."]}, "run_times": {"relaxation_and_ground_state": ["The learned potential PET-MAD, first guess at the structure, which DFT may not use (52 atoms): 50 s on 4 vCPUs (AMD EPYC).", "r²SCAN+rVV10 single point, 2 runs (52 atoms, spin-polarised): 16 s (20 k-points) and 27 s (24 k-points) on 16 vCPUs (Intel Xeon).", "r²SCAN+rVV10 relaxation, 5 runs (52 atoms): from 12 s (18 k-points, 10 steps) to 40 s (20 k-points, 12 steps) on 16 vCPUs, summing to 2.1 min.", "r²SCAN+rVV10 single point with band energies, 3 runs (52 atoms, 24 k-points): from 12 s (bands at 15 k-points) to 1.7 min (bands at 110 k-points) on 16 vCPUs (Intel Xeon), summing to 2.2 min.", "Together these used 84 vCPU-minutes."]}}